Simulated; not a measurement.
{"formula": "BiCu3S4", "space_group": "I-42m", "property": "Raman spectrum", "method": {"name": "harmonic modes at Γ, from force constants by perturbation theory in r²SCAN", "program": "The DFT code, with our own scripts for the modes and their symmetries", "known_error": "In our tests on 8 metals, half of 23 measured Raman lines were met within 2.1%, but three were 13 to 15% off."}, "notes": ["Only a few kinds of bond are examined in naming a mode's motion, so it may also stretch others.", "The lines' areas aren't calculated.", "The k-points can move a metal's low modes far: in our tests a denser mesh raised one by half in one metal, and made a large imaginary one real in another.", "The vibrations are calculated without spin–orbit coupling, which can shift them with such heavy atoms."], "caution": "Some of these results are doubtful; see the notes after them.", "values": {"lines_allowed_by_symmetry": 14, "strongest_line_cm-1": null, "strongest_line_percent_of_area": null, "strongest_line_efficiency_1e-9_per_cm_per_sr": null, "total_efficiency_1e-9_per_cm_per_sr": null, "lines": [{"frequency_cm-1": 70, "symmetry": "E", "kinetic_energy_and_motion": "Bi 42%, Cu 39%, S 19%"}, {"frequency_cm-1": 77, "symmetry": "B2", "kinetic_energy_and_motion": "Bi 45%, Cu 40%, S 16%"}, {"frequency_cm-1": 94, "symmetry": "E", "kinetic_energy_and_motion": "Cu 85%"}, {"frequency_cm-1": 99, "symmetry": "B1", "kinetic_energy_and_motion": "Cu 90%"}, {"frequency_cm-1": 150, "symmetry": "E", "kinetic_energy_and_motion": "Cu 97%"}, {"frequency_cm-1": 154, "symmetry": "B2", "kinetic_energy_and_motion": "Cu 96%"}, {"frequency_cm-1": 241, "symmetry": "B2", "kinetic_energy_and_motion": "S 74%, Cu 19%; stretches Cu–S"}, {"frequency_cm-1": 242, "symmetry": "E", "kinetic_energy_and_motion": "S 86%"}, {"frequency_cm-1": 244, "symmetry": "E", "kinetic_energy_and_motion": "S 70%, Cu 29%; stretches Cu–S"}, {"frequency_cm-1": 260, "symmetry": "A1", "kinetic_energy_and_motion": "S 100%"}, {"frequency_cm-1": 272, "symmetry": "B1", "kinetic_energy_and_motion": "S 90%; stretches Cu–S"}, {"frequency_cm-1": 276, "symmetry": "B2", "kinetic_energy_and_motion": "S 86%; stretches Cu–S"}, {"frequency_cm-1": 286, "symmetry": "E", "kinetic_energy_and_motion": "S 87%; stretches Cu–S"}, {"frequency_cm-1": 296, "symmetry": "A1", "kinetic_energy_and_motion": "S 100%; stretches Cu–S"}], "optical_modes_by_where_symmetry_allows_them": {"Raman": "2A1 + 2B1", "Raman and infrared": "4B2 + 6E", "neither Raman nor infrared": "A2"}}, "structure": {"cell": {"a": 5.478, "c": 10.772}, "sites": [["Bi", "2a", 0, 0, 0], ["Cu", "2b", 0, 0, 0.5], ["Cu", "4d", 0, 0.5, 0.25], ["S", "8i", 0.2212, 0.2212, 0.3613]], "relaxed_in": "r²SCAN", "starting_structure": "a guess, made by putting other elements into another crystal's structure, and relaxing or resizing it with learned potentials"}, "ground_state": {"method": "r²SCAN", "program": "dft", "energy_above_hull_meV_per_atom": 35, "magnetic_order": "none"}, "notes_on_the_results": {"notes": ["In r²SCAN the crystal has no gap, so any laser would be in resonance.", "A separate calculation of its harmonic spectrum, by frozen waves, found no imaginary mode at its own wavevectors."]}, "run_times": {"this_property": ["r²SCAN DFPT Γ-point phonons with their ground state (8 atoms, 600 k-points): 10 min on 16 vCPUs (AMD EPYC)."]}}